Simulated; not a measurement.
{"title": "GaCH₃(g) + H* → GaH(CH₃)*, at a surface Sn atom next to Ge on H-covered Ge(001)-2×1", "sort": "insertion in a surface bond", "process": "epitaxy on Ge from the vapour, or its doping, pretreatment or contamination", "equation": "GaCH₃(g) + H* → GaH(CH₃)*", "surface": "H-covered Ge(001)-2×1: rows of dimers, eight to a cell. Each dangling bond bears H. The site is the two atoms of one dimer (Sn and Ge), which each bear H. The step takes place at the first of those two atoms. In the equation, * marks a group on the surface.", "molecules": ["monomethylgallium"], "series": [{"series": "insertion in a surface bond, as the reaction changes (crystal: Ge; face: (001)-2×1; cover of the other sites: H; at a surface Sn atom next to Ge)", "what_changes": "the reaction", "here": "GaCH₃(g) + H* → GaH(CH₃)*"}, {"series": "insertion in a surface bond, as the site's atoms change (reaction: GaCH₃(g) + H* → GaH(CH₃)*; crystal: Ge; face: (001)-2×1; cover of the other sites: H)", "what_changes": "the site's atoms", "here": "at a surface Sn atom next to Ge"}], "method": {"slab": "The slab has 7 atomic layers, and was built at the bulk's r²SCAN+rVV10 lattice constants. Its lowest two layers are held, as is the underside's ending of H. The top's reconstruction and cover were chosen, and weren't tested against others. For this record DFT relaxed all but the 64 held atoms of the slab's 160 (SnGe₁₁₁H₄₈), in a periodic cell of 16.00 by 16.00 Å at 90° (2.56 nm²) that is 27.5 Å high.", "dft": "Plane-wave PAW DFT in our DFT code, with a cutoff of 510 eV (around which the plane waves fade out), the single k-point (0.25, 0.25), Gaussian smearing of 0.02 eV and a dipole correction. Each gas is one molecule in a box, at the same cutoff. Structures were converged on r²SCAN+rVV10's own forces, to 0.03 eV/Å unless a doubt says otherwise, by our optimiser, in which a learned potential only chooses the next point. Each energy is then a single point with a search for lower electronic states, magnetic ones included. The values in HSE06-D3(BJ), rev-vdW-DF2 and RPBE are such single points on r²SCAN+rVV10's structures, and not those methods' own minima or saddles. RPBE has no dispersion term, so can put a state that dispersion binds, as it does a large adsorbed molecule, far too high.", "search": "Paths were searched with the potential PET-MAD (PET-MAD-S 1.6, learned from r²SCAN without spin), with D3(BJ) added. From 1 choice of reacting atoms it relaxed 149 poses with the bonds half made, tried to climb from 24 of them to saddles, and drove the bonds from 10 other starts, and found 19 paths, repeats included. 5 of the lowest paths were then tried in DFT. The record gives one that runs downhill from the gas if there is one, and otherwise the lowest, preferring those without side reactions. Each saddle has a negative curvature in DFT, and was followed down on both sides. A lower path, or another reaction altogether, may exist. Any barrier between the gas and the path's start wasn't searched for in DFT.", "clusters": "A value “on a cluster” is the slab's in HSE06-D3(BJ), plus the named method's less HSE06-D3(BJ)'s on CH25GaGe12Sn, which is cut from each structure around the reacting atoms, with H on its 17 cut bonds. A gas is its own cluster. Those runs are our DFT code's, all-electron and scalar-relativistic, with the functionals in x2c-TZVPPall with added diffuse functions, and with no counterpoise correction. Whatever the cluster leaves out, such as most of a molecule's binding by dispersion, stays the hybrid's. As a test of the cut, the change from r²SCAN+rVV10 to HSE06-D3(BJ) in the barrier differs by 0.02 eV between cluster and slab, or 10% of that value.", "zero_point_terms": "They are harmonic, from the vibrations of 11 atoms at and around the reacting bonds, with all the others held. Each is for r²SCAN+rVV10's own states, and needn't suit a method whose value is between others.", "warnings": "The optimiser's points go through the program's interface for dynamics, which can warn of a trajectory's energy whenever the search jumps to an unrelated structure. A real change of electronic state at a given structure shows against its single point, and is then listed as a doubt."}, "known_errors": ["This sort of step hasn't been checked against measurements. Where 17 of our saddles' energies from the gas were set against experiments, mostly for small molecules on silicon and metals, r²SCAN+rVV10 was off by 0.38 eV on average (70% of their mean size), and too low in 16. On the same structures the error was 0.30 eV (55%) in rev-vdW-DF2, 0.28 eV (51%) in RPBE.", "In 94 random steps of this kind, a second search with two to four times the tries found a path more than 0.1 eV lower, or one with no barrier, in 6, where barriers averaged 1.0 eV. Six slower ones hadn't ended, and neither search can find a mechanism that wasn't among its routes.", "On our structures, mostly of non-metals, VASP's single points repeated 133 of r²SCAN+rVV10's barriers to 0.008 eV on average (1% of their mean size), and 159 reaction energies to 0.012 eV (1%). A finer k-mesh moved such values by under 0.01 eV on average (under 1%), and by 0.17 eV at most.", "Energies are electronic ones, extrapolated to no smearing, with no zero-point, thermal or entropy terms and no spin–orbit coupling. They hold for this slab and coverage, and the slab's size wasn't varied for this case."], "reacting_bonds": {"site_and_mechanism": "the Ga atom enters the Sn–H bond", "bonds_to_form": ["Ga161–Sn11", "Ga161–H159"], "bonds_to_break": ["Sn11–H159"]}, "outcome": "One saddle was found on the path.", "values": [{"quantity": "barrier", "definition": "The energy of the saddle less that of the adsorbed complex. The path itself starts 0.07 eV above the latter, and no barrier between those two was calculated.", "eV": {"r²SCAN+rVV10": 0.24, "HSE06-D3(BJ)": 0.43, "rev-vdW-DF2": 0.15, "RPBE": 0.27, "ωB97M-V on a cluster": 0.93}, "agreement": "The slab's 3 methods with dispersion span 0.28 eV, or 117% of r²SCAN+rVV10's value.", "zero_point_term_to_add_eV": {"r²SCAN+rVV10": -0.01}}, {"quantity": "saddle's energy from the gas", "definition": "The energy of the saddle less that of the reactants apart. It's negative where the saddle lies below the gas's level.", "eV": {"r²SCAN+rVV10": -0.27, "HSE06-D3(BJ)": -0.15, "rev-vdW-DF2": -0.25, "RPBE": 0.28, "ωB97M-V on a cluster": 0.55}, "agreement": "The slab's 3 methods with dispersion agree on the sign, and span 0.12 eV, or 44% of r²SCAN+rVV10's value. RPBE, without dispersion, has the opposite sign to r²SCAN+rVV10. ωB97M-V on a cluster has the opposite sign to r²SCAN+rVV10.", "zero_point_term_to_add_eV": {"r²SCAN+rVV10": 0.04}}, {"quantity": "reverse barrier", "definition": "The energy of the saddle less that of the path's end.", "eV": {"r²SCAN+rVV10": 1.4, "HSE06-D3(BJ)": 1.52, "rev-vdW-DF2": 1.13, "RPBE": 1.29, "ωB97M-V on a cluster": 2.02}, "agreement": "The slab's 3 methods with dispersion span 0.39 eV, or 28% of r²SCAN+rVV10's value.", "zero_point_term_to_add_eV": {"r²SCAN+rVV10": -0.05}}, {"quantity": "adsorption energy", "definition": "The energy of the adsorbed complex less that of the reactants apart. It's negative where the gas binds, before it reacts. Only places near the reacting sites were searched.", "eV": {"r²SCAN+rVV10": -0.51, "HSE06-D3(BJ)": -0.59, "rev-vdW-DF2": -0.4, "RPBE": 0.01, "ωB97M-V on a cluster": -0.38}, "agreement": "The slab's 3 methods with dispersion agree on the sign, and span 0.19 eV, or 37% of r²SCAN+rVV10's value.", "zero_point_term_to_add_eV": {"r²SCAN+rVV10": 0.05}}, {"quantity": "reaction energy", "definition": "The energy of the path's end less that of the reactants apart. It's negative where the step releases energy. The product is the minimum in which this path ends, and may not be the lowest.", "eV": {"r²SCAN+rVV10": -1.67, "HSE06-D3(BJ)": -1.68, "rev-vdW-DF2": -1.38, "RPBE": -1.01, "ωB97M-V on a cluster": -1.46}, "agreement": "The slab's 3 methods with dispersion agree on the sign, and span 0.30 eV, or 18% of r²SCAN+rVV10's value. RPBE, without dispersion, has the same sign as r²SCAN+rVV10.", "zero_point_term_to_add_eV": {"r²SCAN+rVV10": 0.09}}], "rate_constants": {"about": "log₁₀ of rates in s⁻¹ over one saddle at one site, by harmonic transition-state theory. Each takes its method's energies, and r²SCAN+rVV10's quantum vibrations of the atoms that the zero-point terms cover, with those under 50 cm⁻¹ raised to that. The spread is that of the methods with dispersion. It isn't the whole error, since tunnelling, other paths, anharmonic motion and the other atoms' entropy are left out. None is given where a barrier is too low for the theory, or from a molecule that the method binds by under 3kT. They haven't been checked against measurements, and aren't rates of growth or etching.", "tables": [{"of": "From the gas over the saddle. It's for a free site and an ideal gas at 1 Torr, and holds while adsorbed molecules mostly desorb again. None is given where they would mostly fill the site.", "rates": [{"celsius": 300, "log10_per_second": {"r²SCAN+rVV10": 3.7, "HSE06-D3(BJ)": 2.7, "rev-vdW-DF2": 3.6, "RPBE": -1.1, "ωB97M-V on a cluster": -3.5}, "spread_in_decades": 7.2}, {"celsius": 400, "log10_per_second": {"r²SCAN+rVV10": 3.5, "HSE06-D3(BJ)": 2.6, "rev-vdW-DF2": 3.4, "RPBE": -0.6, "ωB97M-V on a cluster": -2.6}, "spread_in_decades": 6.1}, {"celsius": 500, "log10_per_second": {"r²SCAN+rVV10": 3.4, "HSE06-D3(BJ)": 2.6, "rev-vdW-DF2": 3.3, "RPBE": -0.2, "ωB97M-V on a cluster": -2.0}, "spread_in_decades": 5.4}]}, {"of": "From the adsorbed complex over the saddle. The molecule can desorb instead, so this doesn't rank gases by how readily they react.", "rates": [{"celsius": 300, "log10_per_second": {"r²SCAN+rVV10": 10.0, "HSE06-D3(BJ)": 8.4, "rev-vdW-DF2": 10.8, "RPBE": null, "ωB97M-V on a cluster": 3.9}, "spread_in_decades": 6.9}, {"celsius": 400, "log10_per_second": {"r²SCAN+rVV10": 10.3, "HSE06-D3(BJ)": 8.9, "rev-vdW-DF2": 11.0, "RPBE": null, "ωB97M-V on a cluster": 5.1}, "spread_in_decades": 5.9}, {"celsius": 500, "log10_per_second": {"r²SCAN+rVV10": 10.6, "HSE06-D3(BJ)": 9.3, "rev-vdW-DF2": 11.1, "RPBE": null, "ωB97M-V on a cluster": 6.0}, "spread_in_decades": 5.1}]}, {"of": "Backwards from the path's end over the saddle.", "rates": [{"celsius": 300, "log10_per_second": {"r²SCAN+rVV10": 0.6, "HSE06-D3(BJ)": -0.5, "rev-vdW-DF2": 3.0, "RPBE": 1.6, "ωB97M-V on a cluster": -4.8}, "spread_in_decades": 7.8}, {"celsius": 400, "log10_per_second": {"r²SCAN+rVV10": 2.4, "HSE06-D3(BJ)": 1.5, "rev-vdW-DF2": 4.4, "RPBE": 3.3, "ωB97M-V on a cluster": -2.2}, "spread_in_decades": 6.6}, {"celsius": 500, "log10_per_second": {"r²SCAN+rVV10": 3.7, "HSE06-D3(BJ)": 2.9, "rev-vdW-DF2": 5.5, "RPBE": 4.5, "ωB97M-V on a cluster": -0.3}, "spread_in_decades": 5.8}]}]}, "states": {"about": "All of these are r²SCAN+rVV10's, unless a key names another method. An atom's number is its place in the cell, and a bonded neighbour is any atom within about 1.3 times the sum of the covalent radii, which at a saddle can be a mere contact. Energies count from the surface before the step, with any arriving gas far away. An imaginary wavenumber is from DFT's curvature along a direction that the optimiser's model gave, so its size is a lower limit. Stiff vibrations are the harmonic ones above 1300 cm⁻¹, of the atoms around the reacting bonds alone. Bader's charges are left out where their basins were doubtful, and on a slab with covalent bonds between like atoms, where their signs can mislead. Löwdin's are on another scale, and are too positive by the electrons that their orbitals miss, as their mean shows. A slab's gap and edges are those of the whole thin slab at its k-points, surface states and underside included, so they aren't the material's own. Those points omit Γ, so they can overstate even the slab's gap, and serve only to compare states. Where a molecule has no bound empty level, its LUMO is a state of its box. The dipole is the whole cell's, and is positive where its positive end is on top.", "in_order": [{"state": "the surface before the step", "is": "a minimum", "lengths_Å": {"Sn11–H159": 1.72}, "stiff_vibrations_per_cm": [1851, 2051], "bonded_neighbours_Å": {"Sn11": "H159 1.72, Ge23 2.61, Ge27 2.61, Ge12 2.67", "H159": "Sn11 1.72"}, "loewdin_charges_e": {"Sn11": 0.34, "H159": -0.07, "mean of all atoms": 0.03}, "gap_eV": {"r²SCAN+rVV10": 1.78, "HSE06-D3(BJ)": 2.17}, "band_edges_from_the_vacuum_eV": {"r²SCAN+rVV10": {"highest_filled": -5.12, "lowest_empty": -3.34}, "HSE06-D3(BJ)": {"highest_filled": -5.29, "lowest_empty": -3.12}}, "dipole_e_Å": 0.19}, {"state": "the arriving gas", "is": "a molecule of GaCH₃", "stiff_vibrations_per_cm": [1423, 1423, 2990, 3071, 3072], "bonded_neighbours_Å": {"Ga161": "C162 2.02"}, "loewdin_charges_e": {"Ga161": 0.39, "mean of all atoms": 0.03}, "homo_lumo_gap_eV": {"r²SCAN+rVV10": 3.1, "HSE06-D3(BJ)": 3.63}}, {"state": "the adsorbed complex", "is": "a minimum off the path, the lowest that was found with the gas whole, which may lie at another site", "energy_eV": -0.51, "lengths_Å": {"Ga161–Ge7": 3.02, "Ga161–Ge8": 3.04}, "stiff_vibrations_per_cm": [1434, 1437, 1848, 2049, 3010, 3092, 3109], "bonded_neighbours_Å": {"Ge7": "H151 1.56, Ge23 2.43, Ge19 2.44, Ge8 2.51, Ga161 3.02", "Ge8": "H152 1.56, Ge24 2.45, Ge20 2.46, Ge7 2.51, Ga161 3.04", "Ga161": "C162 2.02, Ge7 3.02, Ge8 3.04"}, "loewdin_charges_e": {"Ge7": 0.1, "Ge8": 0.1, "Ga161": 0.29, "mean of all atoms": 0.03}, "gap_eV": {"r²SCAN+rVV10": 1.49, "HSE06-D3(BJ)": 1.88}, "dipole_e_Å": 0.27, "other_bonds_since_the_reactants": "Ge7–Ga161 and Ge8–Ga161 formed"}, {"state": "the path's start", "is": "a minimum", "energy_eV": -0.44, "lengths_Å": {"Ga161–Sn11": 3.6, "Ga161–H159": 2.17, "Sn11–H159": 1.76}}, {"state": "the saddle", "is": "a saddle", "energy_eV": -0.27, "lengths_Å": {"Ga161–Sn11": 3.45, "Ga161–H159": 1.63, "Sn11–H159": 2.2}, "angles_deg": {"H159–Sn11–Ga161": 22, "Sn11–H159–Ga161": 128}, "imaginary_wavenumber_per_cm": 278, "stiff_vibrations_per_cm": [1428, 1435, 1512, 2035, 3028, 3107, 3131], "bonded_neighbours_Å": {"Sn11": "H159 2.20, Ge27 2.64, Ge23 2.66, Ge12 2.74", "H159": "Ga161 1.63, Sn11 2.20", "Ga161": "H159 1.63, H154 1.91, C162 1.97"}, "loewdin_charges_e": {"Sn11": 0.17, "H159": -0.05, "Ga161": 0.47, "mean of all atoms": 0.03}, "gap_eV": {"r²SCAN+rVV10": 1.18, "HSE06-D3(BJ)": 1.45}, "dipole_e_Å": 0.48, "other_bonds_since_the_reactants": "H154–Ga161 formed"}, {"state": "the path's end", "is": "a minimum", "energy_eV": -1.67, "lengths_Å": {"Ga161–Sn11": 2.61, "Ga161–H159": 1.55, "Sn11–H159": 3.66}, "stiff_vibrations_per_cm": [1433, 1439, 1951, 2044, 3020, 3097, 3123], "bonded_neighbours_Å": {"Sn11": "Ga161 2.61, Ge23 2.62, Ge27 2.63, Ge12 2.68", "H159": "Ga161 1.55", "Ga161": "H159 1.55, C162 1.95, Sn11 2.61"}, "loewdin_charges_e": {"Sn11": 0.15, "H159": -0.1, "Ga161": 0.52, "mean of all atoms": 0.03}, "gap_eV": {"r²SCAN+rVV10": 1.77, "HSE06-D3(BJ)": 2.16}, "dipole_e_Å": 0.35}]}, "structures": {"about": "Positions in Å of the reacting groups and the atoms that hold them, with the vacuum along +z. The slab is periodic in its plane, so two bonded atoms may be printed a cell apart. The minima and saddles are r²SCAN+rVV10's.", "the path's start": "Sn11 8.76 8.01 15.51; Ge12 11.43 8.01 15.38; Ge23 8.09 5.92 14.09; Ge27 8.09 10.08 14.06; H154 3.76 8.06 16.77; H159 8.04 8.20 17.10; Ga161 5.99 8.20 17.80; C162 5.93 6.17 17.58; H163 6.78 5.70 18.08; H164 5.01 5.77 18.01; H165 5.96 5.87 16.53", "the saddle": "Sn11 8.63 8.03 15.76; Ge12 11.35 8.01 15.43; Ge23 8.09 6.01 14.12; Ge27 8.11 10.00 14.08; H154 4.00 8.09 16.71; H159 6.97 8.68 17.04; Ga161 5.69 7.81 17.55; C162 5.74 5.87 17.92; H163 6.59 5.65 18.57; H164 4.82 5.55 18.40; H165 5.86 5.32 16.99", "the path's end": "Sn11 8.69 7.99 15.62; Ge12 11.37 8.00 15.39; Ge23 8.10 5.97 14.06; Ge27 8.10 10.04 14.08; H154 3.78 8.02 16.77; H159 7.55 8.91 18.97; Ga161 7.36 7.85 17.86; C162 6.12 6.35 18.01; H163 6.64 5.52 18.50; H164 5.25 6.61 18.61; H165 5.79 6.00 17.03"}, "run_times": ["relaxations with the learned potential PET-MAD and D3(BJ) (160 atoms): 27 s on 8 vCPUs (AMD EPYC).", "search for the step's paths with the learned potential PET-MAD and D3(BJ) (165 atoms): 4,331 s on 16 vCPUs (AMD EPYC).", "r²SCAN+rVV10 relaxation in our DFT code, with the learned potential PET-MAD choosing the steps, 4 runs (160 to 165 atoms): 201 to 963 s each on 16 vCPUs (AMD EPYC, Intel Xeon, Intel Xeon 6975P-C).", "r²SCAN+rVV10 single point in our DFT code, with a search for lower electronic states, 7 runs (160 to 165 atoms): 228 to 1,072 s each on 16 vCPUs (AMD EPYC, AMD EPYC 9755, Intel Xeon, Intel Xeon 6975P-C, Intel Xeon Platinum 8488C).", "r²SCAN+rVV10 relaxation of a molecule in our DFT code, with the learned potential PET-MAD choosing the steps (5 atoms): 16 s on 8 vCPUs (AMD EPYC).", "r²SCAN+rVV10 single point of a molecule in our DFT code, with a search for lower electronic states (5 atoms): 24 s on 8 vCPUs (AMD EPYC).", "r²SCAN+rVV10 search for saddles and their ends in our DFT code, with the learned potential PET-MAD choosing the steps (165 atoms): 4,574 s on 16 vCPUs (AMD EPYC).", "rev-vdW-DF2 single point of a molecule in our DFT code, with a search for lower electronic states (5 atoms): 12 s on 8 vCPUs (AMD EPYC).", "RPBE single point of a molecule in our DFT code, with a search for lower electronic states (5 atoms): 10 s on 8 vCPUs (AMD EPYC).", "HSE06-D3(BJ) single point of a molecule in our DFT code, with a search for lower electronic states (5 atoms): 21 s on 8 vCPUs (AMD EPYC).", "rev-vdW-DF2 single point in our DFT code, with a search for lower electronic states (160 atoms): 245 s on 16 vCPUs (AMD EPYC).", "RPBE single point in our DFT code, with a search for lower electronic states (160 atoms): 249 s on 16 vCPUs (Intel Xeon).", "a run of our DFT code that needed more memory (160 atoms): 667 s on 16 vCPUs (Intel Xeon).", "HSE06-D3(BJ) single point in our DFT code, with a search for lower electronic states (160 atoms): 2,155 s on 32 vCPUs (Intel Xeon).", "rev-vdW-DF2 single points on 3 structures in our DFT code, with a search for lower electronic states (165 atoms): 1,749 s on 16 vCPUs (Intel Xeon).", "RPBE single points on 3 structures in our DFT code, with a search for lower electronic states (165 atoms): 652 s on 16 vCPUs (AMD EPYC).", "HSE06-D3(BJ) single points on 3 structures in our DFT code, with a search for lower electronic states (165 atoms): 147 s on one H100.", "r²SCAN+rVV10 force constants by finite differences in our DFT code, 4 runs (160 to 165 atoms): 1,401 to 3,985 s each on 16 vCPUs (AMD EPYC 9755, Intel Xeon).", "r²SCAN+rVV10 force constants by finite differences in our DFT code (5 atoms): 164 s on 8 vCPUs (AMD EPYC 9755).", "single points of a molecule or a capped cluster in HSE06-D3(BJ), ωB97M-V, r²SCAN+rVV10, in a triple-zeta basis, in our DFT code, 4 runs (35 to 40 atoms): 51 to 79 s each on 16 vCPUs (AMD EPYC, AMD EPYC 9755, Intel Xeon, Intel Xeon 6975P-C).", "single points of a molecule or a capped cluster in HSE06-D3(BJ), ωB97M-V, r²SCAN+rVV10, in a triple-zeta basis, in our DFT code (5 atoms): 6 s on 8 vCPUs (AMD EPYC)."]}